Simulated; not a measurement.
{"fragment": "CH3OH", "formula": "CH4O", "face": "CoSi(100)", "about": "Part of a network of reactions for the thermal atomic layer deposition of CoSi on itself. The slab was cut from the crystal at rev-vdW-DF2's lattice (a = 4.419 Å), and is 7.5 Å thick, with its lowest 50% of atoms held and Co and Si outermost. In rev-vdW-DF2 it had the lowest surface energy, by only 1 to 3%, of 29 endings of 6 low-index faces that aren't polar, each in its smallest cell, at chemical potentials midway between those of the film's equilibria with its two neighbouring solids. In rev-vdW-DF2's tests of this slab with Cl, CO and an adatom, a finer k-mesh than the energies' moved an energy of adsorption by up to 0.008 eV (0.5%), a wider cell (where the site was the same) by 0.005 eV (0.3%), and more held layers by 0.01 eV (0.7%), where the percentages are of those energies' mean size. The clean slab has no moment in rev-vdW-DF2, but r²SCAN+rVV10 has a magnetic state that is 20 meV an atom lower, which isn't used.", "method": "Plane-wave PAW DFT. rev-vdW-DF2 made the structures and vibrations, from starts that learned potentials proposed, and r²SCAN+rVV10, optB88-vdW and RPBE are single points on those structures. optB88-vdW is close kin to rev-vdW-DF2, so their agreement shows little, and RPBE has no dispersion, so it binds large fragments too weakly. A star marks what is adsorbed. Each fragment is alone in its cell on a clean face, where a film that grows is crowded and rough. Energies are electronic, with no zero-point energy unless they say so. The slab is Co48Si48, with its lowest 48 atoms held, in a cell of 1.17 nm² by 25 Å, with a dipole correction. Its k-mesh is 2×2 shifted for structures and 3×3 for energies, which are extrapolated from a Gaussian smearing of 0.2 eV. Each energy had a search for lower electronic states. rev-vdW-DF2's also tested for a magnet, and the other methods have spin only where it found one. Free molecules and solids were relaxed in rev-vdW-DF2 too, in cells and meshes of their own, and each method has one cutoff for them and the slab. Atoms count as bonded within 1.22 times the sum of their covalent radii plus 0.1 Å, and hollows of different stacking aren't told apart. Wavenumbers are with the slab held still, so by the reduced mass the stretch of a bond to one of its atoms is too low, by up to about half where that atom is much the lighter.", "search": "The learned potential PET-MAD relaxed 40 starts, which were made by docking it at random sites. It then tried 16 changes to the lowest. Another learned potential relaxed 96 more starts. DFT relaxed 5 of the proposed structures.", "known_errors": ["Against 9 binding energies of H, O and small molecules on Ru, Rh and Ir, derived from measurements, the mean absolute error was 0.33 eV (29% of the mean size) in rev-vdW-DF2, 0.49 (43%) in r²SCAN+rVV10, 0.33 (29%) in optB88-vdW and 0.29 (25%) in RPBE. In rev-vdW-DF2, all of them were too strong. RPBE's error is mostly that of NH₃ and two alkanes, which it binds too weakly or not at all. In rev-vdW-DF2, 7 differences between them of over 0.2 eV (0.61 on average) were 25% off, and 100% had the right sign. So rev-vdW-DF2 missed our pass mark (0.2 eV and 25%, with differences under 50% off and 85% right in sign). Trends between faces are barely tested. No measured case had a halogen, a precursor or a large ligand, or was on Mo or a compound.", "A random 75 early fragments were searched again, about three times as hard and from another seed. In rev-vdW-DF2 that found a state over 0.1 eV lower (3% of a mean formation energy) in 6 of them, by at most 0.8 eV. The larger ones among them had had about 50 to 65 starts on PET-MAD, where later ones have 112."], "adsorption_energy_eV": {"reaction": "CH3OH(g) → CH3OH*", "rev-vdW-DF2": -0.83, "r²SCAN+rVV10": -0.99, "optB88-vdW": -0.85, "RPBE": -0.27, "range": "0.72 eV, 98% of their mean size (0.16 eV without RPBE)", "signs": "agree"}, "formation_energy_eV": {"reaction": "CH4(g) + H2O(g) → CH3OH* + H2(g)", "rev-vdW-DF2": 0.34, "r²SCAN+rVV10": 0.28, "optB88-vdW": 0.3, "RPBE": 1.02, "range": "0.74 eV, 153% of their mean size (0.06 eV without RPBE)", "signs": "agree"}, "desorption": {"about": "Whole, by detailed balance with an ideal gas, assuming that every collision sticks with no barrier, on 15 sites a nm². It may react sooner. The adsorbate's atoms vibrate harmonically on a rigid slab, with imaginary modes and those under 50 cm⁻¹ raised to that, which understates the entropy of what is loosely bound.", "°C": [200, 300, 400], "rev-vdW-DF2_zero_point_change_on_adsorbing_eV": 0.06, "free_energy_of_adsorption_at_10_Pa_eV": {"rev-vdW-DF2": [0.38, 0.61, 0.84], "r²SCAN+rVV10": [0.21, 0.45, 0.68], "optB88-vdW": [0.35, 0.59, 0.82]}, "log10_rate_constant_per_s": {"rev-vdW-DF2": [8.2, 9.5, 10.4], "r²SCAN+rVV10": [6.4, 8.1, 9.2], "optB88-vdW": [7.9, 9.3, 10.2], "range": [1.8, 1.4, 1.2]}, "unbound_at_this_structure_or_too_weakly_bound_for_a_rate_in": ["RPBE"]}, "in_rev-vdW-DF2": {"bonded": "O to 1 Co", "bonds_to_the_slab_Å": {"O5–Co(s)": [2.07]}, "own_bonds_Å": {"C1–H2": 1.1, "C1–H3": 1.1, "C1–H4": 1.09, "C1–O5": 1.45, "O5–H6": 0.98}, "bader_charge_e": 0.03, "bader_charges_e": {"C1": 0.45, "H2": 0.03, "H3": 0.02, "H4": 0.04, "O5": -1.06, "H6": 0.56}, "work_function_eV": {"clean": 4.79, "with_it": 4.2}, "d_band_centre_of_the_bonded_atoms_when_clean_eV": -1.05, "largest_move_of_a_slab_atom_Å": 0.12, "wavenumbers_cm-1": "53 82 91 175 188 288 518 963 1053 1134 1311 1415 1430 1444 2929 3007 3056 3572", "poses_and_their_eV_above_it_on_the_structures_mesh": [["O to 1 Co", 0.0], ["O to 1 Co", 0.02], ["O to 1 Co", 0.07]], "structure_Å": "C1 0.00 0.00 2.84; H2 0.82 0.60 2.41; H3 -0.20 0.31 3.88; H4 0.27 -1.06 2.81; O5 -1.21 0.14 2.06; H6 -1.49 1.08 2.09; Co(s) -1.32 -0.32 0.04"}, "run_times": ["a search for a fragment's poses with the learned potential PET-MAD (102 atoms): 423 s on 16 vCPUs (AMD EPYC).", "relaxations with a learned potential, and not DFT (102 atoms): 23 s on one shared H100.", "rev-vdW-DF2 relaxation of a slab, 6 runs (96 to 102 atoms): 26 to 194 s each on 16 vCPUs (AMD EPYC).", "rev-vdW-DF2 single point on a slab, with a search for lower electronic states, 3 runs (96 to 102 atoms): 18 to 624 s each on 16 vCPUs (AMD EPYC).", "r²SCAN+rVV10 single point on a slab, with a search for lower electronic states, 2 runs (96 to 102 atoms): 173 to 277 s each on 16 vCPUs (AMD EPYC).", "optB88-vdW single point on a slab, with a search for lower electronic states, 2 runs (96 to 102 atoms): 42 to 84 s each on 16 vCPUs (AMD EPYC).", "RPBE single point on a slab, with a search for lower electronic states, 2 runs (96 to 102 atoms): 36 to 73 s each on 16 vCPUs (AMD EPYC).", "rev-vdW-DF2 force constants of an adsorbate by finite differences in the DFT code (102 atoms): 1,277 s on 16 vCPUs (AMD EPYC)."]}